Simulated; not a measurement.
{"formula": "C8H6Br2O", "space_group": "P2_12_12_1", "property": "effective masses", "method": {"name": "r²SCAN+rVV10 without spin–orbit coupling or phonons, as the bare bands' conductivity masses, averaged over each edge's carriers at 300 K", "program": "The DFT code and BoltzTraP2 26.3.1"}, "notes": ["A carrier's mass is the harmonic mean over directions.", "The distance to the next band is the least at one k-point, among the states within 0.1 eV of the edge.", "Values are capped at 50 mₑ. A heavier mass is only rough, and the interpolation's noise can make it far too light.", "Coordinates of k are in the reciprocal axes of the conventional cell.", "The remaining notes are on the crystal's structure and ground state.", "In a crystal of molecules, the gap in r²SCAN+rVV10 was typically 35 to 45% narrower than by G₀W₀ in our tests."], "values": {"electron_mass_mₑ": 7.2, "electron_masses_by_direction_mₑ": {"along b": 3.2, "along a": 13, "along c": 33}, "electron_density_of_states_mass_mₑ": 7.5, "effective_density_of_conduction_states_at_300_K_per_cm3": 5.2e+20, "conduction_bottom_at": "near k = (0.46, 0, 0)", "distance_to_the_next_conduction_band_eV": 0.0, "hole_mass_mₑ": 18, "hole_masses_by_direction_mₑ": {"along a": 6.8, "along c": "over 50", "along b": "over 50"}, "hole_density_of_states_mass_mₑ": 16, "effective_density_of_valence_states_at_300_K_per_cm3": 1.6e+21, "valence_top_at": "zone-boundary point k = (0.5, 0.5, 0)", "distance_to_the_next_valence_band_eV": 0.0}, "structure": {"cell": {"a": 3.966, "b": 9.498, "c": 21.813}, "sites": [["C", "4a", 0.0109, 0.073, 0.3388], ["C", "4a", 0.0559, 0.4333, 0.1447], ["C", "4a", 0.0832, 0.6819, 0.1214], ["C", "4a", 0.1802, 0.1116, 0.2806], ["C", "4a", 0.2135, 0.4028, 0.0895], ["C", "4a", 0.2131, 0.0086, 0.7399], ["C", "4a", 0.198, 0.4871, 0.5509], ["C", "4a", 0.2409, 0.6527, 0.0663], ["H", "4a", 0.0108, 0.8465, 0.3254], ["H", "4a", 0.0285, 0.7899, 0.134], ["H", "4a", 0.0325, 0.0775, 0.7626], ["H", "4a", 0.0719, 0.9269, 0.2264], ["H", "4a", 0.1858, 0.2627, 0.5358], ["H", "4a", 0.2652, 0.295, 0.0765], ["O", "4a", 0.2295, 0.2342, 0.2669], ["Br", "4a", 0.0015, 0.9453, 0.6645], ["Br", "4a", -0.0055, 0.5278, 0.4743]], "relaxed_in": "r²SCAN+rVV10", "starting_structure": "a measured one from the Crystallography Open Database"}, "ground_state": {"method": "r²SCAN+rVV10", "program": "dft", "energy_above_hull_meV_per_atom": 216, "magnetic_order": "none"}, "notes_on_the_results": {"notes": ["The valence band comes within 0.02 eV of its top at a point near k = (0.46, 0, 0) too.", "Holes, whose edge lies at the zone-boundary point k = (0.5, 0.5, 0): 6.75 mₑ along a, 69 along c and 140 along b, with a harmonic mean of 17.7. Their band comes within 0.02 eV of that edge at a point near k = (0.46, 0, 0), where the gap counts as direct. Their density-of-states mass, with all bands and valleys, is 16.1 mₑ. Two bands meet at the edge, to within 5 meV."], "on_the_method": {"known_error": "We have no test on crystals of molecules or on bands as narrow as its electrons' and holes', whose masses depend strongly on the functional, and whose real carriers often hop as small polarons."}}, "run_times": {"this_property": ["r²SCAN+rVV10 single point with band energies, 6 runs (68 atoms, 12 k-points): from 8 s (bands at 2 k-points) to 3.1 min (bands at 320 k-points) on 16 vCPUs (AMD EPYC), summing to 8.8 min.", "BoltzTraP2, band interpolation and Boltzmann transport (68 atoms, 16 bands, 227 irreducible k-points): 4 s on 4 vCPUs (Intel Xeon).", "Together these used 2.4 vCPU-hours."]}}